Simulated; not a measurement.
{"formula": "Na4Pa3UN8", "space_group": "R-3m", "property": "refractive index and optical absorption", "method": {"name": "r²SCAN by independent particles, moved to HSE06's gap, without excitons, local fields, phonons or spin–orbit coupling", "program": "dft", "known_error": "We have no test on magnets, and in our tests on 54 other crystals with direct gaps over 1.2 eV, it missed the refractive index measured below the gap by 3% on average."}, "notes": ["Spin–orbit coupling, which is left out, splits a partly filled f shell, and may change the gap and this spectrum markedly.", "The onsets share the error of HSE06's gap. We have no test on such magnets, and in our tests on four magnetic dioxides of actinides HSE06 missed the measured gap by 0.3 eV on average.", "The remaining notes are on the crystal's structure and ground state.", "Few compounds of Pa have been made, so a missing competing phase is likelier than usual.", "A partly filled 5f shell has several states in r²SCAN, and a calculation can end in one that is up to 0.1 eV per atom above the lowest, with another gap and another ranking of the magnetic orders. In our tests against measurement, r²SCAN bound U₂N₃ too strongly, by 0.12 to 0.15 eV per atom, though it had UN's formation energy right.", "The ground state's moments on uranium are the spins alone, without the orbital moments that spin–orbit coupling brings. The real moments on uranium, and their order, may be quite different, or they may vanish.", "r²SCAN puts the filled 5f levels of uranium too high and the empty ones too low, so the real gap may be much wider than r²SCAN's.", "With spin–orbit coupling a gap in r²SCAN is usually too narrow, so it needn't be nearer the real one than the gap without.", "r²SCAN can choose the wrong magnetic order, or give one to a crystal that really has none."], "caution": "Some of these results are doubtful; see the notes after them.", "structure": {"cell": {"a": 7.12, "c": 16.874}, "sites": [["Na", "3a", 0, 0, 0], ["Na", "9e", 0.5, 0, 0], ["Pa", "9d", 0.5, 0, 0.5], ["U", "3b", 0, 0, 0.5], ["N", "6c", 0, 0, 0.2275], ["N", "18h", 0.1651, 0.8349, 0.5613]], "relaxed_in": "r²SCAN", "starting_structure": "a calculated one from the Alexandria database"}, "values": {"refractive_index_at_long_wavelengths": 2.32, "electronic_permittivity": 5.39, "refractive_index_at_589_nm": 2.41, "refractive_index_at_589_nm_by_polarisation": {"across c": 2.54, "along c": 2.12}, "birefringence_at_long_wavelengths": 0.375, "birefringence_at_589_nm": 0.413, "abbe_number": 20, "onset_of_direct_absorption_at_1_per_μm_eV": 3.15, "onset_above_band_gap_eV": 0.02, "onset_of_direct_absorption_at_10_per_μm_eV": 4.78, "direct_absorption_at_589_nm_per_μm": 0, "efficiency_of_an_ideal_solar_cell_0.5_μm_thick_by_direct_absorption_percent": 2.8}, "ground_state": {"method": "r²SCAN", "program": "dft", "energy_above_hull_meV_per_atom": 0, "magnetic_order": "antiferromagnetic", "kind_of_order_is_decided_in_this_method": false}, "notes_on_the_results": {"notes": ["Every transition is moved up by 1.90 eV, which makes the least direct gap 3.15 eV, as in HSE06. That is also its band gap, to within 0.02 eV. The calculated cell, of 32 atoms, is nearly 8 copies of a smaller one, whose bands it folds together, so the least direct gap here may be an indirect gap of that smaller cell.", "The transition across r²SCAN's least direct gap is forbidden or nearly so: its Kane energy 2|p|²/m is under 0.01 eV. The first transition at that point whose mean Kane energy is 1 eV or more lies 2.19 eV higher.", "The polarisations' onsets lie close together: their spread, from where one reaches 1 per μm to where all do, is 0.01 eV.", "Up to 10 eV, the mean ε₂, smoothed by 0.1 eV, has peaks of 0.60 at 3.4 eV and 8.0 at 5.8 eV.", "Sunlight (AM1.5G) offers 1.2 mA/cm² above the band gap of 3.13 eV, of which a film 500 nm thick on a mirror, with no reflection at its front, absorbs 1.1. With only the radiative loss of a perfect absorber with that gap, a film's efficiency would be 2.8%. That is as uncertain as the absorption near the edge.", "The shift exceeds the gap that it corrects, so the strength of the absorption near the edge is uncertain. Where that absorption is strong, the index is uncertain too, even at long wavelengths. In a magnet one shift for all transitions is crude, and those within an ion's own shell, which colour many such crystals, are missing. With Pa and uranium, spin–orbit coupling could lower the edge by anything from almost nothing to about 1.2 eV, and no value from this spectrum is corrected for that. If p, d or f levels of Pa and uranium form a band edge, spin–orbit coupling mixes them, which can brighten a weak or forbidden transition, though not one that parity forbids. r²SCAN misplaces the f levels of Pa and uranium, so the transitions from or to them are unreliable.", "The order of its spins splits polarisations that the given structure makes alike, so the spread of the onsets is unsure, and the birefringence may owe something to that order.", "The remaining notes are on the crystal's structure and ground state.", "The magnetic order is undecided, since the lowest states are too close to rank with confidence."]}, "run_times": {"this_property": ["HSE06 single point with band energies, 2 runs (32 atoms, 18 k-points, bands at 7 k-points, spin-polarised): 9.0 to 9.6 min each on 16 vCPUs (AMD EPYC).", "PBEsol+U single point, 2 runs (32 atoms, 9 k-points, spin-polarised): 20 to 24 s each on 4 vCPUs (AMD EPYC).", "PBEsol+U search for the lowest filling of the orbitals (32 atoms, 9 k-points, spin-polarised, light settings): 45 s on 4 vCPUs (AMD EPYC).", "r²SCAN single point with independent-particle optics, 2 runs (32 atoms, 108 k-points, spin-polarised): 86 s (1 k-point for the optics, 138 empty bands) and 3.2 h (198 empty bands, k·p interpolation between the k-points) on 16 vCPUs (Intel Xeon).", "Together these used 57 vCPU-hours."]}}